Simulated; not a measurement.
{"property": "how strain changes a point defect's energies", "host": "rock-salt ZrN", "formula": "ZrN", "defect": "Co on a site of Zr", "symbol": "Co_Zr", "method": "Plane-wave PAW DFT, in a supercell of 128 sites with 6×6×6 k-points, Methfessel–Paxton smearing of 0.2 eV and the defect's own symmetry, at 0 K and without vibrations, dispersion or spin–orbit coupling. It started on that site and was rattled and relaxed, and no other site was searched. PBEsol relaxed the atoms to 0.005 eV/Å without strain, and to 0.01 at each strain of the series. r²SCAN and RPBE each moved the atoms again, without strain. Each method has its own lattice and elastic constants, and its cutoff's middle is 510 eV in PBEsol, 570 eV in r²SCAN and 510 eV in RPBE. Each relaxed cell was searched for lower electronic states of that symmetry. A strained one starts from the unstrained structure and magnetic order, so another form may come lower under strain. Dipoles come from the stress less the perfect supercell's, averaged over the defect's own symmetry.", "known_error": "On about 4×4×4 k-points the main method (PBEsol, or RPBE in Fe, Co and Ni) missed 63 measured volumes of solutes and vacancies in elemental metals by just over 25% of their mean size on average, with every clear sign right, which narrowly fails a mark that was set beforehand. It was worst in iron and for both vacancies that were checked, whose contractions came out about twice the measured ones. No compound was checked. The series' departures from straight lines depend on the k-mesh, and are unsure.", "definitions": "Strain and stress are positive in tension. The conventional cell's a lies along x and its b in the plane of x and y, and tensors are listed as xx, yy, zz, yz, xz and xy. The elastic dipole is minus the formation energy's slope in the strain, with the atoms' chemical potentials fixed. The relaxation volume is that energy's slope in the pressure, where 1 Å³ is 6.24 meV/GPa. It's the crystal's change of volume at a fixed number of sites. An atom's listed neighbours are only its nearest, and may leave out bonds that are over about a tenth longer. Under biaxial strain the crystal is a film on the named plane with a free face, and under uniaxial stress a bar along the named direction with free sides, both by linear elasticity.", "notes": [], "host_crystal": {"space_group": "Fm-3m", "a_b_c_Å": {"PBEsol": [4.552, 4.552, 4.552], "r²SCAN": [4.586, 4.586, 4.586], "RPBE": [4.619, 4.619, 4.619]}, "volume_per_atom_Å3": {"PBEsol": 11.79, "r²SCAN": 12.06, "RPBE": 12.32}, "bulk_modulus_GPa": {"PBEsol": 269, "r²SCAN": 262, "RPBE": 237}, "elastic_constants_in_PBEsol_GPa": {"C11": 582, "C12": 112, "C44": 124}}, "structure_in_PBEsol": {"point_group_within_0.04_Å": "m-3m", "in_words": "One Co has 6 N at 2.29 Å, and lies on a site of Zr, which in the perfect crystal has 6 neighbours at a mean 2.28 Å. The largest moments, in μB, are 1.96 on Co.", "nearest_atoms_Å": ["Co 0.00 0.00 0.00", "N 2.29 0.00 0.00", "N 0.00 0.00 -2.29", "N 0.00 2.29 0.00", "N 0.00 0.00 2.29", "N 0.00 -2.29 0.00", "N -2.29 0.00 0.00"]}, "change_in_the_cell's_moment_μB": {"PBEsol": 2.3, "r²SCAN": 2.3, "RPBE": 2.3}, "guest's_moment_μB": {"PBEsol": 2.0, "r²SCAN": 2.0, "RPBE": 2.0}, "Bader_charges_and_volumes_in_PBEsol": "Co +0.78 e and 10.6 Å³; the perfect host's N -1.87 e and 12.0 Å³; the perfect host's Zr +1.87 e and 11.6 Å³", "elastic_dipole_eV": {"PBEsol": [-6.3, -6.3, -6.3, 0.0, 0.0, 0.0], "r²SCAN": [-5.6, -5.6, -5.6, 0.0, 0.0, 0.0], "RPBE": [-4.9, -4.9, -4.9, 0.0, 0.0, 0.0]}, "relaxation_volume_Å3": {"PBEsol": -3.7, "r²SCAN": -3.4, "RPBE": -3.3}, "slopes_of_the_formation_energy": {"meV_per_%_of_biaxial_strain": {"(0 0 1)": {"PBEsol": 101, "r²SCAN": 87, "RPBE": 76}}, "meV_per_%_of_strain_under_uniaxial_stress": {"[1 0 0]": {"PBEsol": 43, "r²SCAN": 36, "RPBE": 31}}}, "agreement_of_the_methods": "Each of the defect's volumes and slopes has 3 methods. Of the 3 that aren't close to zero, they agree on every sign, and their range is a median 25% of the largest size.", "series_in_PBEsol": {"hydrostatic_pressure": {"volume_change_%": [-1.5, 0.0, 1.5], "pressure_GPa": [4.17, 0.0, -3.89], "defect": {"change_in_formation_energy_meV": [-98, 0, 90], "mean_distance_from_Co_to_its_6_nearest_N_Å": [2.275, 2.29, 2.305]}}, "biaxial_strain_on_(0 0 1)": {"strain_%": [-2.0, -1.0, 0.0, 1.0, 2.0], "stress_GPa": [-14.84, -6.95, 0.0, 6.1, 11.43], "volume_change_per_unit_strain": 1.61, "defect": {"change_in_formation_energy_meV": [-266, -118, 0, 86, 144], "mean_distance_from_Co_to_its_6_nearest_N_Å": [2.258, 2.274, 2.29, 2.307, 2.324]}}, "uniaxial_stress_along_[1 0 0]": {"strain_%": [-1.0, 0.0, 1.0], "stress_GPa": [-5.77, 0.0, 5.15], "volume_change_per_unit_strain": 0.68, "defect": {"change_in_formation_energy_meV": [-52, 0, 34], "mean_distance_from_Co_to_its_6_nearest_N_Å": [2.283, 2.29, 2.297]}}}, "run_times": ["PBEsol relaxation, in the DFT code (128 atoms): 212 s on 32 vCPUs (AMD EPYC).", "PBEsol relaxation and search for lower states of the perfect supercell, in the DFT code (128 atoms): 114 s on 32 vCPUs (Intel Xeon).", "PBEsol relaxation and search for lower states, in the DFT code (128 atoms): 2,118 s on 32 vCPUs (AMD EPYC).", "PBEsol relaxations and searches for lower states under strain of the perfect supercell, in the DFT code, 3 runs (128 atoms): 236 to 870 s each on 32 vCPUs (AMD EPYC, Intel Xeon).", "PBEsol relaxations and searches for lower states under strain, in the DFT code, 3 runs (128 atoms): 1,363 to 6,301 s each on 32 vCPUs (AMD EPYC, Intel Xeon).", "PBEsol relaxations and searches for lower states under strain, in the DFT code, in which at least one calculation stopped for want of memory, 2 runs (128 atoms): 454 to 495 s each on 32 vCPUs (AMD EPYC).", "r²SCAN relaxation and search for lower states of the perfect supercell, in the DFT code (128 atoms): 167 s on 32 vCPUs (Intel Xeon).", "r²SCAN relaxation and search for lower states, in the DFT code (128 atoms): 321 s on 32 vCPUs (AMD EPYC 9755).", "RPBE relaxation and search for lower states of the perfect supercell, in the DFT code (128 atoms): 165 s on 32 vCPUs (Intel Xeon).", "RPBE relaxation and search for lower states, in the DFT code (128 atoms): 239 s on 32 vCPUs (AMD EPYC 9755)."]}